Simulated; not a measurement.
{"formula": "MnCo2Zn2", "space_group": "R-3m", "property": "relaxed structure and formation energy", "method": {"name": "r²SCAN", "program": "dft", "known_error": "On magnetic metals in our tests, it missed measured formation enthalpies by 0.08 eV per atom and volumes by 2% on average. Its competing phases and elements may have used any of our builds. Put on one zero, their energies agreed within 0.13 meV per atom in nine of ten, but about one magnetic run in fifty ended in another state."}, "notes": ["A learned potential took the relaxation's first steps, and DFT finished it. No distortion of lower symmetry was looked for, except any that an order of spins or orbitals brings, so the crystal may be unstable against one.", "The hull is built from a list of measured and predicted phases of these elements, in the same method. Most of those were relaxed by a learned potential and then loosely by DFT, which in a few left the potential's cell as it was.", "In our tests the cohesive energies of 22 transition metals missed by 0.4 eV per atom on average, and a compound carries its elements' errors in proportion.", "The states at the Fermi level are averaged over about 0.1 eV.", "The formation energy is relative to antiferromagnetic δ-Mn (lower in r²SCAN than its usual form), ferromagnetic fcc Co (lower in r²SCAN than its usual form) and hcp Zn.", "Our list of phases has no other structure of this formula, so none was compared.", "r²SCAN puts the magnetic metals Cr, Fe and Co too low in energy beside many of their compounds, so one that has been made can seem unstable, most of all where that element is among its competing phases. In our tests, the formation energies of CoSb, Co₂P, Zr₂Co, HfCo₂, FeGe, FeSi and Cr₃Si lay about 0.1 to 0.2 eV per atom above measured ones, but those of Pt's alloys with Cr or Fe (CrPt₃, FePt, FePt₃ and Fe₃Pt) lay about as far below.", "r²SCAN can give a metal moments that are too large, or that the real one lacks, and can choose the wrong order."], "structure": {"cell": {"a": 4.097, "c": 12.625}, "sites": [["Mn", "3a", 0, 0, 0], ["Co", "6c", 0, 0, 0.4041], ["Zn", "6c", 0, 0, 0.208]], "relaxed_in": "r²SCAN", "before_relaxation": {"source": "a calculated one from the Alexandria database", "space_group": "R-3m", "cell": {"a": 4.111, "c": 12.574}, "sites": [["Mn", "3a", 0, 0, 0], ["Co", "6c", 0, 0, 0.4034], ["Zn", "6c", 0, 0, 0.2064]]}}, "values": {"formation_energy_eV_per_atom": -0.068, "energy_above_hull_meV_per_atom": 52, "cohesive_energy_eV_per_atom": 3.19, "band_gap_eV": 0.0, "states_at_fermi_level_per_eV_per_atom": 0.48, "unenhanced_sommerfeld_coefficient_mJ_per_K2_per_mol_of_atoms": 1.13, "density_g_per_cm3": 8.24, "volume_Å3_per_atom": 12.24, "magnetic_order": "ferromagnetic", "kind_of_order_is_decided_in_this_method": true, "net_moment_μB_per_formula_unit": 6.12, "dimensions_of_bonding": 3, "is_polar": false, "nearest_neighbours_Å": {"Co–Co": 2.42, "Co–Zn": 2.46, "Mn–Co": 2.53}, "neighbours": {"Mn": "6 Co at 2.53 Å and 8 Zn (2 at 2.63 and 6 at 2.85 Å)", "Co": "1 Co at 2.42 Å, 7 Zn (3 at 2.46, 1 at 2.48 and 3 at 2.93 Å) and 3 Mn at 2.53 Å", "Zn": "7 Co (3 at 2.46, 1 at 2.48 and 3 at 2.93 Å), 3 Zn at 2.59 Å and 4 Mn (1 at 2.63 and 3 at 2.85 Å)"}, "lowest_mixture_of_other_formulas": [{"formula": "MnCoZn2", "space_group": "I4/mmm", "share_of_atoms": 0.457, "formation_energy_eV_per_atom": -0.135, "structure_is_from": "Alexandria"}, {"formula": "Co2Zn3", "space_group": "P4_132", "share_of_atoms": 0.286, "formation_energy_eV_per_atom": -0.069, "structure_is_from": "our own calculations"}, {"formula": "MnCo2", "space_group": "Cmmm", "share_of_atoms": 0.257, "formation_energy_eV_per_atom": -0.151, "structure_is_from": "our own calculations"}], "energy_above_that_mixture_meV_per_atom": 52}, "run_times": {"relaxation_and_ground_state": ["The learned potential PET-OMat, first guess at the structure, which DFT may not use (5 atoms): 9 s on 4 vCPUs (AMD EPYC).", "r²SCAN single point, 8 runs (spin-polarised): from 7 s (5 atoms, 196 k-points) to 18 s (5 atoms, 1,600 k-points) on 4 vCPUs (AMD EPYC), summing to 97 s.", "r²SCAN single point, 7 runs (spin-polarised): from 8 s (10 atoms, 400 k-points, light settings) to 33 s (20 atoms, 352 k-points) on 16 vCPUs (AMD EPYC), summing to 1.7 min.", "r²SCAN relaxation, 5 runs (spin-polarised): from 10 s (5 atoms, 675 k-points, 6 steps) to 42 s (20 atoms, 168 k-points, 5 steps) on 16 vCPUs (AMD EPYC), summing to 1.8 min.", "r²SCAN single point with band energies (5 atoms, 1,600 k-points, bands at 366 k-points, spin-polarised): 14 s on 16 vCPUs (AMD EPYC).", "Together these used 67 vCPU-minutes."]}}